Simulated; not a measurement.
{"formula": "YMgZn", "space_group": "P-62m", "property": "orbital make-up of the electronic states", "method": {"name": "r²SCAN, with Löwdin's projections of the states", "program": "our DFT code", "known_error": "In our tests on 61 crystals, our DFT code and VASP agreed within 0.05 eV on a centre and 1 point on a share nine times in ten, but another choice of orbitals often changes a share by 10 to 60% of itself, and typically moves a centre by 0.1 eV, or by 0.3 for an early metal's d and 0.7 for a metal's p."}, "notes": ["Our DFT code projects the states on free atoms' orbitals, made orthogonal by Löwdin's method, and our own script averages over energy, so counts and shares are approximate.", "A shell's centre is the mean energy of the middle 80% of its filled states, over all its element's atoms, and its marks are the means around their 10% and 90% points. Its count includes its share of the bonds, so a formally empty shell has one too.", "In our tests against measurement (in arXiv:1505.05245 and arXiv:2007.11150), r²SCAN put the d states of Zn and Cd 1.6 to 3.2 eV too high.", "Energies are from the Fermi level, and states are counted down to −17 eV. A shell may have gaps between its marks, so its centre is a mean and needn't be a level. Weight in a distant band can pull a mark far out, and the centre too.", "Densities of states are of both spins, and are converged to about 5%, except beside narrow peaks and in dips. Those at the Fermi level are averaged over about 0.1 eV, so beside a steep edge they take in its tail.", "The rest of the states lies in shells that aren't named, such as most elements' outer s, or in no orbital, as between the atoms. Most metals' empty p shells aren't projected on, so their neighbours' counts and shares take in part of that weight.", "The d shell of Y is wide enough to take in part of the neighbours' states, so its weight in the filled states and at the Fermi level can be too high."], "structure": {"cell": {"a": 7.583, "c": 4.09}, "sites": [["Y", "3f", 0.4135, 0, 0], ["Mg", "3g", 0.7542, 0, 0.5], ["Zn", "1a", 0, 0, 0], ["Zn", "2d", "1/3", "2/3", 0.5]], "relaxed_in": "r²SCAN", "starting_structure": "a calculated one from the Materials Project"}, "values": {"filled_shells": {"Y 4d": {"electrons_per_atom": 2.5, "centre_eV": -1.38, "lower_mark_eV": -4.2, "upper_mark_eV": -0.2}, "Zn 3d": {"electrons_per_atom": 9.9, "centre_eV": -7.16, "lower_mark_eV": -7.4, "upper_mark_eV": -7.0}}, "states_at_the_fermi_level_per_eV_per_atom": 0.71, "mean_states_per_eV_per_atom_in_ranges_from_the_fermi_level": {"−1.5 to 0 eV": 0.65, "−0.3 to 0 eV": 0.78, "0 to 0.3 eV": 0.56, "0 to 1.5 eV": 0.62}, "shares_at_the_fermi_level_percent": {"Y 4d": 65, "the rest": 35}, "states_at_the_fermi_level_per_eV_per_atom_of_its_element": {"Y 4d": 1.38, "Zn 3d": 0.01}}, "ground_state": {"method": "r²SCAN", "program": "our DFT code", "energy_above_hull_meV_per_atom": 0, "magnetic_order": "none"}, "notes_on_the_results": {"notes": ["Within 1.5 eV of the Fermi level the density of states, per eV and atom and averaged over about 0.1 eV, is highest (1.04) at +1.20 eV. Within 1.5 eV of the Fermi level it is lowest (0.36) at −1.25 eV."]}, "run_times": {"this_property": ["Our DFT code, r²SCAN single point with density of states (9 atoms, 324 k-points, 1,600-point k-mesh for the density of states): 11 s on 16 vCPUs (AMD EPYC)."]}}